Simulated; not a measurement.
{"material": "amorphous Zn₆₆Ga₃₄ oxide", "family": "amorphous oxide semiconductors", "design": {"base": "Zn", "second": "Ga", "second_percent": 34, "third": null, "third_percent": 0, "fourth": null, "fourth_percent": 0}, "nominal_atomic_percent": {"Ga": 15.67, "O": 53.92, "Zn": 30.41}, "method": "One cell of this glass, which learned potentials quenched from the melt and DFT then relaxed. One cell's values scatter about the glass's. Springs kept the hot anions from pairing. So fast a quench leaves more disorder than a real glass has, and the composition may really crystallise or unmix. VASP then calculated the cells in r²SCAN+rVV10 at one k-point, without spin. A cell counts as relaxed if no force is over 0.15 eV/Å. A learned potential proposes how the ions follow a strain or a field, and directions in which it slides are pinned. That can leave one cell's modulus a fifth too high. The moduli are Voigt's averages, an upper bound. Neighbours are counted within 1.32 times the cation's usual distance to its three nearest anions, and their means are over the cations. The mean bond length averages each kind of bond's median. The formation energy is from the elements' crystals and molecules, whose runs had their own cutoff and k-meshes, with no correction. The electrons' responses are plain r²SCAN's. ε∞ is from our DFT code, by perturbation theory on a 3×3×3 mesh, with the cells as VASP had relaxed them. The ions' part of κ is VASP's, with Born charges from a finite field at one k-point. The spectrum is VASP's, of independent electrons on a 3×3×3 mesh, with the empty bands raised by HSE06's shift. Tauc's line is fitted where α is 30,000 to 200,000 per cm, and no gap is given where it ends well below the cells' lowest transitions. The index is at 633 nm, from our DFT code's ε∞, with that spectrum's dispersion.", "check_against_measurements": {"summary": "Against measurements on dense films and bulk glasses of oxides and oxynitrides, this method's mean error, and its root-mean-square error in a change, were: density 1% low and 5% (45 cases); Young's modulus 18% low and 21% (29 cases); index 1% high and 3% (34 cases); dielectric constant κ 3% low and 37% (76 cases); Tauc gap 13% low and 23% (31 cases, and 1 with no value). Over amorphous materials of all sorts, they were 1% high and 2% for 50 bond lengths, and 1% high and 13% for 53 coordination numbers. No formation energy or thermal conductivity was compared. Those cases had ε∞ from VASP's finite field at one k-point, so the index and κ with our DFT code's ε∞ haven't been compared with measurements.", "properties": {"density": {"bar": "met", "least_change_taken_as_resolved": "12%"}, "Young's modulus": {"bar": "missed, with an error in a change of 21% (23% among films), against a bar of 11% and 64% for predicting no change", "least_change_taken_as_resolved": "26%"}, "refractive index": {"bar": "missed, with an error in a change of 4.1% among films, against a bar of 3.5% and 19% for predicting no change", "least_change_taken_as_resolved": "7%"}, "dielectric constant κ": {"bar": "missed, with an error in a change of 37% (45% among films), against a bar of 15% and 90% for predicting no change", "least_change_taken_as_resolved": "57%"}, "mean bond length": {"bar": "missed, with an error in a change of 2.7% among films, against a bar of 2% and 22% for predicting no change", "least_change_taken_as_resolved": "4%"}, "mean coordination number": {"bar": "missed, with an error in a change of 13% (15% among films), against a bar of 10% and 69% for predicting no change", "least_change_taken_as_resolved": "17%"}}}, "atoms_in_the_cell": {"Ga": 16, "O": 55, "Zn": 31}, "density_g_per_cm3": 5.118, "youngs_modulus_gpa": 87.12, "mean_coordination": 4.149, "mean_bond_length_angstrom": 1.934, "formation_energy_ev_per_atom": -1.69, "static_dielectric_constant": 12.161, "refractive_index": 1.993, "bulk_modulus_gpa": 80.907, "shear_modulus_gpa": 32.987, "electronic_dielectric_constant": 3.782, "hse06_gap_between_levels_at_gamma_ev": 2.429, "failures": [], "structure_from_the_learned_potential": {"cubic_cell_side_angstrom": 10.979, "positions_angstrom": {"Ga": [[5.278, 2.766, 3.187], [0.79, 4.584, 2.373], [7.347, 7.268, 9.705], [8.178, 2.065, 4.013], [5.447, 7.069, 2.368], [8.57, 10.887, 10.12], [7.741, 8.095, 3.314], [1.971, 9.318, 5.148], [3.106, 1.273, 4.896], [2.659, 5.406, 8.746], [0.732, 0.431, 9.972], [6.592, 1.357, 8.787], [4.663, 7.101, 10.338], [0.218, 0.893, 4.15], [9.579, 8.109, 0.457], [5.266, 2.931, 6.222]], "O": [[3.437, 4.184, 9.975], [6.596, 10.559, 9.344], [3.422, 5.435, 7.14], [4.334, 6.694, 3.751], [0.96, 5.147, 9.505], [10.28, 7.224, 7.433], [9.415, 3.916, 7.715], [4.619, 10.801, 1.149], [1.139, 7.582, 4.296], [0.734, 10.168, 8.58], [8.78, 8.176, 4.777], [5.56, 9.935, 6.299], [0.132, 1.673, 5.81], [4.041, 3.016, 1.867], [7.041, 2.705, 2.592], [1.93, 1.286, 3.495], [6.021, 4.123, 7.451], [8.06, 5.452, 5.487], [3.383, 2.697, 6.004], [0.385, 10.089, 4.553], [3.527, 9.396, 4.184], [7.14, 6.351, 2.929], [10.225, 0.367, 0.011], [7.666, 0.26, 0.77], [4.808, 1.09, 4.058], [1.988, 5.777, 1.496], [6.194, 2.527, 10.152], [3.767, 9.965, 8.96], [6.123, 8.813, 2.733], [2.178, 1.027, 10.949], [10.079, 5.354, 2.265], [6.073, 8.222, 10.705], [8.616, 6.566, 10.86], [9.183, 8.743, 2.153], [5.289, 1.497, 7.52], [2.153, 8.227, 6.651], [9.048, 3.131, 0.092], [0.24, 8.069, 10.659], [0.577, 2.023, 8.942], [0.949, 3.155, 1.153], [7.824, 0.228, 4.01], [2.535, 0.038, 6.195], [7.087, 2.242, 5.64], [0.727, 4.949, 6.473], [9.432, 3.353, 4.341], [2.962, 7.143, 9.608], [5.804, 6.035, 9.301], [8.473, 1.19, 8.763], [5.924, 7.109, 5.953], [7.561, 7.815, 8.004], [9.961, 1.163, 2.816], [5.257, 3.962, 4.584], [4.708, 6.216, 0.954], [8.872, 9.067, 9.989], [1.795, 4.614, 3.881]], "Zn": [[7.263, 2.253, 0.729], [9.09, 4.912, 0.672], [2.484, 6.444, 3.457], [6.147, 5.655, 4.674], [6.432, 0.316, 5.299], [10.533, 3.497, 5.944], [5.31, 5.984, 7.313], [4.732, 8.305, 5.175], [8.408, 7.144, 6.403], [1.603, 3.22, 10.17], [7.838, 3.874, 6.613], [2.453, 4.359, 5.701], [8.676, 10.715, 2.354], [10.578, 5.403, 8.093], [5.368, 4.034, 9.365], [8.903, 5.146, 3.792], [3.648, 10.869, 10.56], [10.463, 8.501, 3.936], [6.152, 10.049, 0.318], [6.532, 9.365, 7.815], [4.623, 10.314, 2.947], [2.476, 1.87, 1.745], [1.355, 6.611, 10.91], [4.155, 10.917, 7.34], [3.582, 4.645, 1.027], [10.455, 8.57, 8.788], [2.369, 8.825, 8.414], [0.921, 0.732, 7.229], [10.312, 2.017, 1.14], [0.854, 6.858, 6.131], [9.633, 2.674, 9.151]]}}, "structure_relaxed_by_dft": {"cubic_cell_side_angstrom": 10.928, "positions_angstrom": {"Ga": [[5.267, 2.751, 3.18], [0.801, 4.477, 2.351], [7.346, 7.318, 9.686], [8.164, 2.054, 4.018], [5.391, 7.034, 2.326], [8.483, 10.82, 10.103], [7.676, 8.072, 3.271], [1.927, 9.275, 5.09], [3.066, 1.311, 4.846], [2.596, 5.381, 8.655], [0.764, 0.362, 9.92], [6.555, 1.39, 8.789], [4.633, 7.082, 10.268], [0.238, 0.922, 4.106], [9.581, 8.059, 0.467], [5.241, 2.909, 6.22]], "O": [[3.402, 4.159, 9.887], [6.494, 10.587, 9.483], [3.463, 5.437, 7.093], [4.302, 6.664, 3.736], [0.918, 5.12, 9.472], [10.175, 7.228, 7.386], [9.376, 3.903, 7.686], [4.537, 10.83, 1.159], [1.081, 7.535, 4.244], [0.799, 10.071, 8.504], [8.66, 8.21, 4.765], [5.497, 9.873, 6.275], [0.195, 1.713, 5.761], [4.06, 2.974, 1.83], [7.043, 2.743, 2.614], [1.945, 1.263, 3.398], [6.019, 4.112, 7.424], [8.022, 5.464, 5.453], [3.348, 2.674, 6.028], [0.336, 10.061, 4.518], [3.479, 9.317, 4.119], [7.089, 6.323, 2.886], [10.199, 0.303, 0.01], [7.669, 0.275, 0.849], [4.795, 1.092, 4.064], [1.971, 5.72, 1.502], [6.198, 2.586, 10.142], [3.961, 9.749, 8.801], [6.08, 8.812, 2.612], [2.289, 0.916, 10.774], [10.043, 5.279, 2.242], [6.023, 8.216, 10.702], [8.594, 6.53, 10.824], [9.162, 8.692, 2.158], [5.222, 1.498, 7.546], [2.187, 8.157, 6.565], [9.034, 3.086, 0.071], [0.286, 8.069, 10.605], [0.586, 1.965, 8.884], [1.019, 3.059, 1.111], [7.808, 0.211, 4.014], [2.488, 0.035, 6.123], [7.045, 2.21, 5.641], [0.785, 4.953, 6.527], [9.39, 3.365, 4.386], [2.923, 7.111, 9.544], [5.807, 6.032, 9.263], [8.431, 1.146, 8.707], [5.926, 7.084, 5.89], [7.386, 7.907, 7.983], [9.901, 1.229, 2.81], [5.19, 3.945, 4.581], [4.639, 6.176, 0.925], [8.804, 8.993, 9.959], [1.764, 4.56, 3.892]], "Zn": [[7.245, 2.263, 0.763], [9.05, 4.863, 0.645], [2.447, 6.4, 3.426], [6.103, 5.614, 4.628], [6.456, 0.262, 5.332], [10.539, 3.53, 5.941], [5.343, 5.992, 7.298], [4.666, 8.266, 5.184], [8.155, 7.213, 6.364], [1.613, 3.179, 10.082], [7.821, 3.869, 6.561], [2.497, 4.375, 5.681], [8.713, 10.656, 2.389], [10.466, 5.431, 8.08], [5.344, 4.054, 9.328], [8.864, 5.135, 3.766], [3.827, 10.755, 10.368], [10.36, 8.462, 3.93], [6.164, 9.969, 0.586], [6.157, 9.362, 8.018], [4.556, 10.308, 2.953], [2.609, 1.699, 1.62], [1.356, 6.574, 10.874], [4.077, 10.911, 7.223], [3.552, 4.583, 0.996], [10.405, 8.553, 8.734], [2.403, 8.731, 8.341], [0.915, 0.745, 7.195], [10.303, 1.976, 1.095], [0.8, 6.84, 6.091], [9.597, 2.631, 9.084]]}}, "run_times": ["r²SCAN response to a field in our DFT code, 4 runs (102 atoms): 26 to 28 s each on one H100."]}